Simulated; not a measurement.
{"material": "amorphous Ge₅₀As₁₄Te₂₆Se₁₀", "nominal_atomic_percent": {"As": 14.0, "Ge": 50.0, "Se": 10.0, "Te": 26.0}, "how_its_cells_were_made": "A learned potential (a NEP) cooled 6 melts of about 100 atoms (starting temperature 1200 K) at 0.7 K/ps, under 0.3 GPa, and another, PET-MAD, annealed them. VASP, in r²SCAN+rVV10 without spin, then relaxed each glass's atoms and volume at 0 K. The melts were cooled under a load, which was chosen to bring six trial glasses near their measured densities. So fast a quench leaves more disorder than a real glass has, and the composition may really crystallise or unmix.", "cell": "Number 4 of 6. One cell's values scatter about the glass's.", "atoms_in_the_cell": {"As": 14, "Ge": 50, "Se": 10, "Te": 26}, "structure": {"method": "A learned potential's quench, last relaxed in r²SCAN+rVV10 by our DFT code.", "cubic_cell_side_angstrom": 14.092, "positions_angstrom": {"As": [[1.75, 4.9, 4.24], [9.53, 1.11, 12.8], [7.95, 7.49, 4.71], [11.38, 9.26, 9.29], [9.67, 14.03, 1.52], [9.45, 10.8, 9.31], [8.14, 10.33, 2.06], [10.46, 7.11, 1.8], [10.65, 7.22, 8.13], [4.17, 11.89, 9.08], [3.52, 8.46, 9.76], [2.72, 7.9, 6.49], [9.17, 11.52, 12.46], [6.69, 8.27, 8.14]], "Ge": [[13.21, 5.54, 4.98], [4.88, 2.38, 5.66], [0.51, 1.71, 10.36], [8.46, 4.96, 9.14], [3.09, 8.51, 4.15], [9.81, 11.65, 0.78], [2.42, 6.65, 2.47], [2.94, 4.43, 9.02], [9.67, 8.78, 3.41], [5.4, 12.27, 4.06], [3.96, 1.96, 9.32], [11.83, 10.13, 0.97], [11.38, 2.74, 12.84], [4.2, 9.78, 11.82], [12.35, 7.64, 6.26], [13.22, 12.75, 12.61], [9.85, 13.39, 3.9], [7.48, 13.41, 4.76], [1.18, 2.85, 6.23], [10.83, 13.3, 11.93], [4.9, 14.01, 7.86], [7.72, 8.61, 0.31], [2.64, 5.41, 6.57], [0.46, 8.73, 7.16], [1.33, 10.22, 4.07], [12.51, 2.33, 3.29], [5.47, 5.95, 12.43], [12.98, 0.46, 8.55], [11.08, 8.49, 11.6], [4.49, 9.59, 7.44], [3.66, 3.48, 3.7], [8.79, 8.27, 6.84], [1.55, 4.37, 13.08], [11.15, 4.79, 0.16], [12.96, 12.14, 2.02], [10.96, 5.39, 3.56], [7.52, 9.47, 10.1], [2.48, 12.67, 10.77], [5.87, 11.19, 10.73], [11.92, 12.01, 4.34], [12.16, 0.37, 1.69], [4.31, 6.15, 10.21], [12.73, 13.73, 6.03], [13.59, 7.41, 13.87], [11.62, 9.57, 4.78], [5.34, 1.17, 1.68], [8.62, 8.35, 12.06], [6.21, 5.92, 8.64], [4.27, 4.25, 13.97], [9.54, 1.85, 10.48]], "Se": [[13.1, 3.81, 6.8], [10.38, 3.46, 2.19], [1.8, 1.19, 8.26], [0.72, 10.99, 6.3], [12.45, 10.17, 12.63], [12.29, 6.49, 11.88], [2.44, 11.16, 12.65], [11.33, 3.41, 10.5], [8.15, 6.48, 1.35], [3.08, 1.84, 2.04]], "Te": [[2.01, 7.01, 12.83], [10.74, 1.44, 5.24], [5.46, 12.67, 1.46], [13.7, 4.96, 1.05], [4.93, 5.43, 2.27], [5.09, 8.25, 13.9], [8.89, 5.1, 5.15], [5.32, 5.28, 6.17], [0.9, 8.45, 9.76], [7.06, 13.07, 12.06], [6.84, 1.8, 3.83], [5.51, 9.65, 4.39], [7.18, 2.68, 9.79], [8.17, 5.72, 11.83], [3.63, 13.55, 5.53], [6.26, 2.47, 13.73], [2.97, 0.99, 11.75], [9.24, 10.81, 6.69], [13.99, 12.38, 9.96], [0.58, 0.73, 4.64], [7.44, 14.01, 7.28], [1.49, 12.03, 2.26], [10.48, 13.74, 9.25], [13.62, 8.49, 3.25], [13.54, 1.29, 13.54], [0.65, 4.42, 10.31]]}}, "density": {"method": "The volume that VASP's r²SCAN+rVV10 gave after the learned potential's quench.", "known_error": "It was about 4% under the measured density in 32 chalcogenide glasses and films.", "g_per_cm3": 5.21}, "thermal_conductivity": {"method": "Calculated by the harmonic theory of Allen and Feldman, in r²SCAN+rVV10 without spin, by our plane-wave PAW DFT code. That relaxed the cell's atoms again at its volume, to 0.003 eV/Å, and found its force constants by perturbation theory, at 300 eV and Γ. They were interpolated to 4×4×4 wavevectors. The long-ranged forces of the Born charges are left out in this cell, where the filled and empty levels at that k-point, which may be a defect's, lie within 0.5 eV, and the levels there are smeared by 0.05 eV. A mode's diffusivity sums its couplings to the others by the heat flux, and we gave that sum's delta function a Gaussian's standard deviation of 0.41 meV, which is four spacings of the lower half of the modes. The modes have Bose–Einstein statistics, and the structure is frozen at every temperature. Anharmonicity, the long free paths of sound waves, any electrons' heat and a film's interfaces are left out.", "known_error": "It usually reads low, and it failed its check on changes. For about 35 chalcogenide glasses and films at room temperature, it gave a median of about 0.75 of the measured value, and 0.6 to 1.15 for eight in ten. Most bulk selenides read about 0.7, as did Ge₂Sb₂Te₅, the best-measured film, while one laboratory's films and two Te-rich glasses mostly read high. It followed the changes among bulk Ge–Ga–Se glasses, but among like tellurides it did worse than assuming none. Other temperatures are unchecked, and many such glasses soften or crystallise below 600 K.", "at_300_k_w_per_m_k": 0.181, "along_x_y_and_z_at_300_k_w_per_m_k": [0.176, 0.198, 0.169], "by_temperature_w_per_m_k": {"100 K": 0.163, "150 K": 0.173, "200 K": 0.177, "250 K": 0.18, "300 K": 0.181, "400 K": 0.182, "500 K": 0.182, "600 K": 0.183}}, "run_times": ["r²SCAN+rVV10 relaxation, perturbation theory and Allen–Feldman sums in our DFT code (100 atoms): 1,048 s on 16 vCPUs (AMD EPYC)."]}